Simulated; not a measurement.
{"formula": "Zr3Rh4In", "space_group": "Pmma", "property": "plasma frequency and Fermi velocity", "method": {"name": "r²SCAN", "program": "The DFT code and BoltzTraP2 26.3.1", "known_error": "In our tests on 28 metals, its plasma frequencies missed the measured ones by 13% in the median and were mostly too high, most of all in the magnets Fe and FeSn, at 1.7 and 2.6 times the measured."}, "notes": ["BoltzTraP2 interpolated the bands from 878 irreducible k-points. The sums over the Fermi surface are at 300 K, without spin–orbit coupling. The plasma frequency is Drude's, unscreened. All electrons are taken to have one mean free path λ, which isn't calculated. Correlations that make electrons heavier are left out."], "structure": {"cell": {"a": 9.373, "b": 6.298, "c": 4.707}, "sites": [["Zr", "2a", 0, 0, 0], ["Zr", "2e", 0.25, 0, 0.4831], ["Zr", "2f", 0.25, 0.5, 0.4729], ["Rh", "4h", 0, 0.2421, 0.5], ["Rh", "4k", 0.25, 0.2442, 0.9656], ["In", "2b", 0, 0.5, 0]], "relaxed_in": "r²SCAN", "starting_structure": "a calculated one from the Alexandria database"}, "values": {"plasma_frequency_eV": 3.46, "rms_fermi_velocity_1e5_m_per_s": 3.5, "resistivity_times_mean_free_path_1e-16_ohm_m2": 15.4, "lowest_plasma_frequency_eV": 2.31, "highest_plasma_frequency_eV": 4.05, "resistivity_times_mean_free_path_along_best_axis_1e-16_ohm_m2": 11.9, "resistivity_times_mean_free_path_along_worst_axis_1e-16_ohm_m2": 26.9}, "ground_state": {"method": "r²SCAN", "program": "dft", "energy_above_hull_meV_per_atom": 56, "magnetic_order": "none"}, "notes_on_the_results": {"notes": ["The plasma frequency is 4.05 eV along a, 3.76 along c and 2.31 along b, with a root mean square of 3.46. On their own k-mesh, these sums have 0.65 states per eV and atom at the Fermi level.", "The resistivity times λ is 11.9 × 10⁻¹⁶ Ω m² along a, 13.6 along c and 26.9 along b, with a harmonic mean of 15.4."]}, "run_times": {"this_property": ["r²SCAN single point with band energies, 8 runs (16 atoms, 180 k-points): from 12 s (bands at 60 k-points) to 61 s (bands at 439 k-points) on 16 vCPUs, summing to 5.0 min.", "BoltzTraP2, band interpolation and Boltzmann transport, 4 runs (16 atoms, 10 bands): from 3 s (60 irreducible k-points) to 5 s (878 irreducible k-points) on 4 vCPUs (AMD EPYC), summing to 14 s.", "Together these used 81 vCPU-minutes."]}}